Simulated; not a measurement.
{"formula": "Sr3In2Ga9", "space_group": "Immm", "property": "optical response and colour of a metal", "method": {"name": "r²SCAN", "program": "dft", "known_error": "In our tests on 21 metals, its reflectance near 633 nm missed the measured one by 4 percentage points in the median, but by 19 to 28 in copper, TiN and AuAl₂, and in an earlier test by 38 in VN."}, "notes": ["The spectrum is that of independent particles, without local fields or spin–orbit coupling. The free electrons' damping isn't calculated, but taken as 0.1 eV. The transitions between bands are smeared by 0.1 eV, and their lifetimes, which would smooth peaks and dips, are left out.", "A reflectance is a flat surface's at normal incidence, and the colour is that of its mirror reflection in daylight. They and ε are means over polarisations. The film is free-standing and has that mean ε, and the sunlight is AM1.5G. The sphere is far smaller than the wavelength, and a value for a range is a mean over photon energy. The dip is the lowest clear local minimum from 390 to 750 nm, and its place is only rough.", "The lowest plasmon is taken as the first energy at which ε₁ rises through zero with an ε₂ under 2, or under 5 if that zero is sharp. The strongest peak of energy loss can lie far higher. Over 8 eV ε₁ often grazes zero, so the plasmon can be many eV wide, and another zero could have counted. Its energy hasn't been tested against measurement."], "structure": {"cell": {"a": 4.407, "b": 10.411, "c": 13.757}, "sites": [["Sr", "2a", 0, 0, 0], ["Sr", "4i", 0, 0, 0.3175], ["In", "4h", 0, 0.216, 0.5], ["Ga", "2d", 0.5, 0, 0.5], ["Ga", "8l", 0, 0.2641, 0.158], ["Ga", "8l", 0, 0.3755, 0.3333]], "relaxed_in": "r²SCAN", "starting_structure": "a calculated one from the Alexandria database"}, "values": {"unscreened_plasma_energy_of_free_electrons_eV": 4.79, "least_unscreened_plasma_energy_over_polarisations_eV": 4.29, "polarisation_of_plasmon_and_onset": "along c", "lowest_plasmon_eV": 12.49, "interband_onset_eV": null, "reflectance_percent": {"450 nm": 65, "550 nm": 62, "633 nm": 61, "650 nm": 60}, "permittivity_at_633_nm": {"ε1": -3.6, "ε2": 27}, "dip_in_reflectance": {"wavelength_nm": 670, "reflectance_percent": 59}, "interband_ε2": {"0.5 eV": 97, "0.75 eV": 52, "1 eV": 33, "1.25 eV": 24, "1.5 eV": 24, "2 eV": 27, "3 eV": 17, "5 eV": 4.3}, "plasmonic_quality_−ε1/ε2_at_633_nm": 0.13, "colour_CIELAB": {"L*": 83, "a*": 1, "b*": -2, "C*": 2}, "sunlight_absorbed_by_an_opaque_piece_percent": 33, "daylight_through_a_10_nm_film_percent": 17, "width_of_hyperbolic_range_eV": 0.0, "absorption_of_a_small_sphere_in_water_um2_per_um3": {"400 to 700 nm": 11, "700 to 1350 nm": 4.9}, "mean_interband_ε2_from_800_to_2500_nm": 41}, "ground_state": {"method": "r²SCAN", "program": "dft", "energy_above_hull_meV_per_atom": 84, "magnetic_order": "none"}, "notes_on_the_results": {"notes": ["The free electrons' plasma energy is 4.79 eV (4.9 along a, 4.3 along b and 5.1 along c). The plasmon is given for light polarised along c, where the crystal conducts best. With the transitions between bands, the lowest plasmon lies at 12.49 eV, where that polarisation's ε₁ rises through zero and ε₂, with the free electrons' part, is 0.20.", "For light polarised along c, the ε₂ of the transitions between bands is already over 1 at 0.3 eV, the lowest energy that is looked at, so no onset is given. A clear window, in which it stays under 1 just above the plasmon, is looked for only where the plasmon lies under 5 eV.", "At 633 nm, by axis, ε is −5.0 + 27i along a, 0.62 + 26i along b and −6.4 + 28i along c. Depending on the polarisation, it reflects 62% along a, 58% along b and 63% along c, a contrast of 6 points by the unrounded values.", "The absorption of a small sphere of it in water has no strong, clear peak between 0.5 and 5 eV, but rises to 94 μm² per μm³ by 5 eV. The sphere's plasmon needs ε₁ near −3.5 and a small ε₂.", "From 1.78 eV to 1.98 eV, ε₁ is negative for one polarisation and positive for another. But to count as hyperbolic it has to be larger in size than ε₂ in both, and no such range is 0.05 eV wide. Within that stretch it comes nearest at 1.88 eV, where ε is −4.1 + 28i along a, 1.4 + 24i along b and −4.8 + 27i along c."]}, "run_times": {"this_property": ["r²SCAN single point with independent-particle optics (14 atoms, 288 k-points, 144-point k-mesh for the optics, 192 bands, k·p interpolation between the k-points): 60 s on 16 vCPUs (AMD EPYC)."]}}